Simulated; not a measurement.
{"defect": "a vacancy of As", "passivant": "2 F", "place": "2.0 Å into the In₀.₅Ga₀.₅As from interface 1, the upper cation-terminated (001) face of In₀.₅Ga₀.₅As under Al₂O₃", "stack": "Al₂O₃ on cation-terminated In₀.₅Ga₀.₅As(001)", "series": ["the passivants of one As vacancy (at As89, a vacancy of As) in a stack of Al₂O₃ on cation-terminated In₀.₅Ga₀.₅As(001), by the passivant"], "model": "The clean cell has 262 atoms and is 11.8 × 11.7 Å in the plane. It repeats 19 Å of In₀.₅Ga₀.₅As and 13 Å of amorphous Al₂O₃, with no vacuum. The cell is a periodic stack of 19 Å of In₀.₅Ga₀.₅As(001), at its own r²SCAN lattice in the plane, and 13 Å of amorphous Al₂O₃, of about 3.2 g/cm³. The alloy is ordered, with In and Ga in alternate planes that are normal to the interface. The channel's two faces have 19 In–O, 14 Ga–O and 2 Ga–H bonds. The film has just enough oxygen to close every shell. The learned potentials NEP89 and PET-MAD melted the film and cooled it over about 140 ps, with restraints that kept the faces' chosen bonds, the layers and a small dipole, and kept it from crystallising. It was chosen from several such quenches for a clean gap and a weak field in the channel, in r²SCAN. r²SCAN made and undid 12 defects in it, to let it settle, and relaxed its atoms and its period. A real interface has many local structures, and this is only one model. The disorder of so small a cell leaves a built-in field of about 0.5 V/nm in the film, in HSE06, which shifts its levels with depth.", "method": "Plane-wave PAW DFT in our DFT code, with waves that fade out about a cutoff of 510 eV and end at 561, the one k-point (¼, ¼, ¼) and 0.01 eV of Gaussian smearing. The meta-GGA r²SCAN and the screened hybrid HSE06 each relaxed all the atoms, at a fixed lattice. The learned potential PET-MAD, which knows no charge, relaxed 76 starts of the bare defect and 58 with the passivant, and proposed their forms. Rough neutral single points, and then the relaxed states' orbitals, suggested which charges could be stable with the Fermi level between about -1.6 and 2.5 eV on HSE06's scale below. No charge past ±4 was tried, nor past ±2 in a cell that differs from the clean one only by an O atom or an added H. r²SCAN relaxed the likeliest forms, and any that were built by rule, with the charge +3, +2, +1, 0, −1, −2, −3 or −4 when bare and +1, 0, −1 or −2 with the passivant. In each charge that the bare defect or the passivated one held, it also relaxed any new form among the lowest two that another learned potential found from those forms and 32 or more distortions. For the bare and the passivated defect that search had two rounds, whose starts and forms are counted together, repeats included. The second had more and other distortions, and handed up to twice as many forms to r²SCAN. Forms in which two of the alloy's own unlike atoms had changed places were dropped, and the lowest were relaxed again with those changed back. HSE06 relaxed the lowest of them, and further starts. Each charge's lowest state was then solved again with a free spin and a search for lower electronic states. A charge counts only if it stays at the defect, and its periodic images are removed by this study's own solution of Komsa and Pasquarello's model for layered dielectrics. The single points are only of the charges that HSE06 holds. So small a cell can't show a shallow level. A layer's band edges are calculated apart, in the same functional on a k-mesh, and lined up by the potential at its inner atoms. They are the bulk material's, and lack a thin layer's confinement, though a monolayer's are those of the lone sheet. A crystal's have r²SCAN's shift from spin–orbit coupling, which nothing else has, and a glass's lie in the tails of its bands. No energy has vibrations or temperature.", "known_errors": "Against 10 measured activation energies of H₂'s reaction with dangling bonds and of the H's loss, with zero-point terms, HSE06 was 0.35 eV off on average (16% of their size). That missed our marks, but beat predicting no change between like cases. The others' mean misses were: HISS 0.36 eV (17%), r²SCAN 0.39 eV (18%). At the Si and Ge of a channel, its barriers counted from H₂ in the gas were on average 0.33 eV too low (21%), and its energies to free an H atom 0.48 eV too high (18%). Some of the measured barriers count from H₂ dissolved in the oxide, which could move that first error by 0.1 eV (6%) either way. Those are all in Si, SiGe, SiC or SiO₂, and no other material's, passivant's or step's energy was checked. r²SCAN's anharmonic X–H stretches were on average 2.6% from 12 measured ones, some of them on free surfaces. That failed our check, as it did no better between like cases than predicting no change. Against 10 measured levels of dangling bonds at Si and SiC under SiO₂, HSE06 was 0.58 eV off on average (28% of the gap). That failed our check, as it did no better between like cases than predicting no change. On Si its +1/0 levels were on average 0.31 eV too low (28%), and its 0/−1 levels 0.13 eV too high (12%). On SiC those of a C adatom over a second-layer C, which may not be the measured centre, were 2.01 eV too high (62%). Against 46 measured levels of main-group defects in bulk crystals, placed in the middle of such stacks' channels, HSE06 gave a value for 43, and was 0.13 eV off on average (7% of the gap). That missed our marks, but beat predicting no change between like cases. Against 24 measured levels of transition metals placed likewise, HSE06 was 0.18 eV off on average (13% of the gap). That passed our check. Against 9 measured levels in insulators, which are less surely assigned, HSE06 gave a value for 7, and was 0.54 eV off on average (8% of the insulator's calculated gap), mostly too low. That missed our marks, but beat predicting no change between like cases. Against 36 measured valence offsets at insulators, HSE06 was 0.73 eV off on average (36% of their size), mostly too low. That missed our marks, but beat predicting no change between like cases. HSE06's isotropic hyperfine couplings were a median of 22% from 9 measured ones. That missed our marks, but beat predicting no change between like cases. This stack's HSE06 barrier for holes from In₀.₅Ga₀.₅As into amorphous Al₂O₃, as a mean over its interfaces, is 0.50 eV (19%) under one laboratory's measurement. This stack's HSE06 barrier for electrons from the valence edge of In₀.₅Ga₀.₅As into amorphous Al₂O₃, as a mean over its interfaces, is 0.08 eV (2%) under the median of 2 laboratories' measurements. A 4×4 k-mesh moved r²SCAN's formation energies of seven defects by up to 0.03 eV (about 1%) in a stack on Si that is 12 Å wide, and a Si vacancy's by 0.18 eV (about 5%) in one of 11 Å. The search for forms had one round unless the method says two, and it can miss a lower one, above all in a glass. After one round, a harder search put some charge over 0.1 eV lower in r²SCAN in 18 of 70 random defects, by 0.55 eV on average (19% of those formation energies) and up to 1.3. After two, a third round did so in 8 of 50 others, by 0.47 eV on average (23% of those formation energies) and up to 1.0. A state with fewer than two unpaired electrons had our DFT code's light search for lower electronic states, and its standard one lowered none of 180 such states. In 139 defects, VASP's r²SCAN levels on the same structures differed by 0.02 eV on average (0.8% of the first layer's HSE06 gap). In 73 cases drawn at random, a wider search from another seed found a passivated form over 0.1 eV lower in r²SCAN for 21, by up to 3.44 eV (74% of its binding energy). In 69 cases, VASP's r²SCAN binding energy on the same structures differed by 0.03 eV on average (0.5%).", "notes": ["The lone interstitial: In HSE06's charge +1 it brings the new bonds As57–F263 and Ga66–F263. In HSE06's charge −1 it brings the new bond Ga66–F263.", "At a level outside the gap of In₀.₅Ga₀.₅As, one of the two charges would in time give its carrier to those bands. It stays at the defect here, since this thin cell's gap is wider or its own atoms hold it.", "Bare: In HSE06 these atoms have left their sites in the clean stack, by up to 1.9 Å: in charge +1, 0, −1, −2 and −3, In99. The energies and levels of such a charge include that rearrangement.", "With the passivant: In charge 0 the atoms ended in different forms in HSE06 and r²SCAN, so part of their difference is one of structure.", "Bare: In a separate study of the same states, a cell of twice the area moved HSE06's level +2/+1 by +0.11 eV (21% of the gap), 0/−1 by +0.12 eV (24% of the gap), −1/−2 by -0.28 eV (53% of the gap) and −2/−3 by +0.15 eV (29% of the gap). So the levels aren't converged to better than that."], "conventions": "Edges, levels and orbitals count from each functional's own valence edge of In₀.₅Ga₀.₅As, where that layer comes nearest to the bare defect, though a lone interstitial inside that layer counts from the edge at its own place. A built-in field makes that edge vary with depth, which moves any energy that changes the charge. A binding energy is what it takes to remove the passivant, and a reaction energy is negative where passivation gives energy off. An energy at an edge or at mid-gap has the Fermi level there in In₀.₅Ga₀.₅As, and each defect in its lowest held charge. Atoms keep their numbers in the clean stack, added ones follow those, and z runs across the layers. Each near atom is at its periodic image nearest the defect, so a bond may cross the cell's edge. An IAO charge is an atom's charge in our DFT code's intrinsic atomic orbitals.", "band_edges_eV": {"HSE06": {"In₀.₅Ga₀.₅As": {"valence": 0.0, "conduction": 0.52}, "amorphous Al₂O₃": {"valence": -2.37, "conduction": 3.06}}, "HISS": {"In₀.₅Ga₀.₅As": {"valence": 0.0, "conduction": 0.84}, "amorphous Al₂O₃": {"valence": -2.88, "conduction": 3.63}}, "TASK": {"In₀.₅Ga₀.₅As": {"valence": 0.0, "conduction": 0.83}, "amorphous Al₂O₃": {"valence": -1.91, "conduction": 4.21}}, "r²SCAN": {"In₀.₅Ga₀.₅As": {"valence": 0.0, "conduction": 0.19}, "amorphous Al₂O₃": {"valence": -1.75, "conduction": 2.62}}, "G₀W₀ from HSE06, in the bulk crystal, on HSE06's scale, with no like correction to the defect's levels": {"known_error": "G₀W₀'s edges aren't shown to be better than the hybrids'. It has no vertex terms or vibrations, its gap of Si is 1.41 eV, or 26% over the 1.12 measured at room temperature, and a start from r²SCAN made seven crystals' gaps 6 to 15% narrower.", "In₀.₅Ga₀.₅As": {"valence": -0.53, "conduction": 0.14}}}, "binding_energy_eV": {"against 2 free F atoms": {"with both in charge +1": {"HSE06": 9.09, "HISS": 9.43, "r²SCAN": 9.63}, "with both in charge 0": {"HSE06": 8.58, "HISS": 8.91, "r²SCAN": 9.19}, "with both in charge −1": {"HSE06": 8.95, "HISS": 9.23, "r²SCAN": 9.51}, "at the valence edge": {"HSE06": 9.09, "HISS": 9.43, "r²SCAN": 9.63}, "at mid-gap": {"HSE06": 9.09, "HISS": 9.43, "r²SCAN": 9.63}, "at the conduction edge": {"HSE06": 9.09, "HISS": 9.43, "r²SCAN": 9.63}}, "against 2 separate atoms of interstitial F, as found at one place 6.6 Å into the In₀.₅Ga₀.₅As": {"at the valence edge, where HSE06 gives that the charge +1": {"HSE06": 3.85, "r²SCAN": 3.54}, "at mid-gap, where HSE06 gives that the charge −1": {"HSE06": 3.65, "r²SCAN": 3.35}, "at the conduction edge, where HSE06 gives that the charge −1": {"HSE06": 3.13, "r²SCAN": 3.16}}}, "reaction_energy_at_mid-gap_eV": {"exchanging atoms with F₂ molecules": {"HSE06": -7.54, "HISS": -8.13, "r²SCAN": -7.92}, "from 2 HF, giving off H₂": {"HSE06": -1.73, "HISS": -2.05, "r²SCAN": -2.29}}, "effect on the gap of In₀.₅Ga₀.₅As": {"bare, it has the charge +1 across the gap, as a fixed charge or an ionised donor; with the passivant, it has the charge +1 across the gap, as a fixed charge or an ionised donor": ["HSE06", "HISS", "r²SCAN"], "bare, it has a deep level in the gap; with the passivant, it has a deep level in the gap": ["TASK"]}, "lowest_held_charges_as_the_Fermi_level_rises_through_that_gap": {"bare": {"HSE06": ["+1"], "HISS": ["+1"], "TASK": ["+1", "0", "−1"], "r²SCAN": ["+1"]}, "passivated": {"HSE06": ["+1"], "HISS": ["+1"], "TASK": ["+1", "−1"], "r²SCAN": ["+1"]}}, "charge_transition_levels_eV": {"bare": {"+3/+2, which are never the lowest together in HSE06": {"HSE06": 0.21, "HISS": 0.36, "TASK": -0.17, "r²SCAN": -0.05}, "+3/+1": {"HSE06": -0.4, "HISS": -0.27, "TASK": -0.74, "r²SCAN": -0.62}, "+1/0": {"HISS": 0.94, "TASK": 0.5, "r²SCAN": 0.44}, "−1/−3": {"HSE06": 1.46, "HISS": 1.72, "TASK": 1.57, "r²SCAN": 1.17}}, "passivated": {"+1/0, which are never the lowest together in HSE06": {"HSE06": 1.24, "HISS": 1.45, "TASK": 1.21, "r²SCAN": 0.89}, "+1/−1": {"HSE06": 0.8, "HISS": 1.06, "TASK": 0.68, "r²SCAN": 0.53}, "0/−1, which are never the lowest together in HSE06": {"HSE06": 0.36, "HISS": 0.67, "TASK": 0.14, "r²SCAN": 0.16}}}, "agreement_of_the_functionals": {"spread_of_the_binding_energy_at_mid-gap": "0.54 eV, or 6% of HSE06's binding energy", "all_give_the_reaction_with_the_elements_one_sign": true}, "bare_at_mid-gap_in_HSE06": [{"charge": "+1", "net_spin_moment_mu_B": 0, "atoms": [{"atom": "Ga84", "bonds_angstrom": {"As92": 2.464, "As74": 2.495, "As75": 2.507, "In99": 2.944}, "bond_angles_degrees": [81.7, 106.8, 107.2, 110.1, 115.7, 130.1], "iao_charge": 0.06, "iao_charge_in_the_clean_stack": 0.11}, {"atom": "Ga98", "bonds_angstrom": {"O110": 1.849, "O107": 1.861, "O113": 1.9, "As90": 2.331}, "bond_angles_degrees": [85.5, 101.9, 106.5, 107.9, 110.7, 133.2], "iao_charge": 0.85, "iao_charge_in_the_clean_stack": 0.67}, {"atom": "In81", "bonds_angstrom": {"As94": 2.577, "As78": 2.579, "As73": 2.59}, "bond_angles_degrees": [116.0, 117.4, 118.0], "iao_charge": 0.4, "iao_charge_in_the_clean_stack": 0.25}, {"atom": "In99", "bonds_angstrom": {"O105": 2.165, "O111": 2.237, "O137": 2.245, "Ga84": 2.944}, "bond_angles_degrees": [79.0, 82.0, 91.6, 104.1, 112.0, 162.1], "iao_charge": 0.78, "iao_charge_in_the_clean_stack": 0.95}, {"atom": "As96", "bonds_angstrom": {"Ga104": 2.439, "Ga88": 2.472, "In83": 2.617}, "bond_angles_degrees": [94.6, 98.1, 99.5], "iao_charge": -0.2, "iao_charge_in_the_clean_stack": -0.18}, {"atom": "O184", "bonds_angstrom": {"Al202": 1.709, "Al143": 1.786, "Al207": 1.833}, "bond_angles_degrees": [89.6, 127.3, 135.0], "iao_charge": -0.92, "iao_charge_in_the_clean_stack": -0.9}, {"atom": "In101", "bonds_angstrom": {"O108": 2.123, "O235": 2.199, "As95": 2.602, "As90": 2.748}, "bond_angles_degrees": [90.1, 106.1, 108.6, 109.5, 117.2, 123.4], "iao_charge": 0.89, "iao_charge_in_the_clean_stack": 0.93}, {"atom": "O113", "bonds_angstrom": {"Al180": 1.787, "Al210": 1.84, "Ga98": 1.9}, "bond_angles_degrees": [94.2, 126.4, 138.4], "iao_charge": -0.87, "iao_charge_in_the_clean_stack": -0.89}], "distances_across_the_defect_angstrom": {"Ga84–In99": 2.94, "Ga98–In99": 4.06, "Ga84–In81": 4.58, "In81–In99": 4.59, "Ga98–In81": 5.11, "Ga84–Ga98": 5.23}, "new_bonds_angstrom": {"Ga84–In99": 2.94, "Ga98–O113": 1.9, "In99–O137": 2.24, "Al143–O184": 1.79}, "broken_bonds_angstrom": {"As96–In99": 3.88, "In99–O184": 3.67, "In101–O113": 2.91, "O112–Al143": 3.05}, "largest_move_of_a_host_atom_angstrom": {"within 5 Å": 1.59, "beyond": 0.49}, "localised_orbitals": [{"eV": 1.21, "spin": "both", "filling": 0.0, "share_on_the_near_atoms": 0.51, "largest_shares": {"Ga84": 0.12, "In81": 0.12, "In99": 0.09, "As92": 0.03}}, {"eV": 1.44, "spin": "both", "filling": 0.0, "share_on_the_near_atoms": 0.46, "largest_shares": {"In81": 0.17, "Ga84": 0.07, "In99": 0.06, "As73": 0.04}}], "included_correction_for_periodic_images_eV": 0.04}], "passivated_in_HSE06": [{"charge": "+1", "net_spin_moment_mu_B": 0, "atoms": [{"atom": "F263", "bonds_angstrom": {"In99": 2.105, "In81": 2.188}, "bond_angles_degrees": [156.7], "iao_charge": -0.53}, {"atom": "F264", "bonds_angstrom": {"Ga84": 1.971, "In99": 2.096}, "bond_angles_degrees": [135.0], "iao_charge": -0.51}, {"atom": "Ga84", "bonds_angstrom": {"F264": 1.971, "As74": 2.426, "As92": 2.427, "As75": 2.473}, "bond_angles_degrees": [87.8, 101.1, 111.3, 115.5, 118.4, 119.6], "iao_charge": 0.39, "iao_charge_in_the_clean_stack": 0.11}, {"atom": "Ga98", "bonds_angstrom": {"O110": 1.848, "O107": 1.863, "O113": 1.9, "As90": 2.333}, "bond_angles_degrees": [85.4, 101.0, 106.5, 107.3, 109.4, 135.5], "iao_charge": 0.86, "iao_charge_in_the_clean_stack": 0.67}, {"atom": "In81", "bonds_angstrom": {"F263": 2.188, "As94": 2.593, "As78": 2.606, "As73": 2.67}, "bond_angles_degrees": [94.4, 103.1, 108.0, 111.9, 114.9, 124.2], "iao_charge": 0.55, "iao_charge_in_the_clean_stack": 0.25}, {"atom": "In99", "bonds_angstrom": {"O105": 2.078, "O111": 2.079, "F264": 2.096, "F263": 2.105, "O137": 2.216}, "iao_charge": 1.4, "iao_charge_in_the_clean_stack": 0.95}, {"atom": "As96", "bonds_angstrom": {"Ga104": 2.431, "Ga88": 2.475, "In83": 2.62}, "bond_angles_degrees": [95.8, 98.0, 99.7], "iao_charge": -0.2, "iao_charge_in_the_clean_stack": -0.18}, {"atom": "O184", "bonds_angstrom": {"Al202": 1.716, "Al143": 1.802, "Al207": 1.846}, "bond_angles_degrees": [88.9, 130.8, 131.0], "iao_charge": -0.91, "iao_charge_in_the_clean_stack": -0.9}], "distances_across_the_defect_angstrom": {"Ga84–In99": 3.76, "Ga98–In99": 4.17, "In81–In99": 4.2, "Ga84–In81": 4.68, "Ga98–In81": 4.88, "Ga84–Ga98": 5.58}, "new_bonds_angstrom": {"In81–F263": 2.19, "Ga84–F264": 1.97, "Ga98–O113": 1.9, "In99–O137": 2.22, "In99–F263": 2.1, "In99–F264": 2.1, "Al143–O184": 1.8}, "broken_bonds_angstrom": {"As96–In99": 3.73, "In99–O184": 3.32, "In101–O113": 2.95, "O112–Al143": 2.96}, "largest_move_of_a_host_atom_angstrom": {"within 5 Å": 1.28, "beyond": 0.5}, "included_correction_for_periodic_images_eV": 0.03, "near_atoms_angstrom": {"F264": [0.65, 0.35, -0.22], "In99": [-0.47, 0.73, 1.51], "F263": [-1.7, -0.41, 0.25], "Ga84": [1.26, 1.43, -1.75], "In81": [-2.19, -1.73, -1.43], "O105": [-0.54, 2.81, 1.56], "O137": [1.25, 1.01, 2.88], "O111": [-1.25, -0.29, 3.15], "O107": [-0.43, -2.85, 2.05], "Ga98": [1.38, -3.0, 1.64], "O110": [2.31, -1.63, 2.46], "As92": [2.52, 2.79, -0.18], "As74": [2.41, -0.25, -3.07], "As75": [-0.41, 2.78, -2.97], "Al248": [2.55, -0.12, 3.23], "Al145": [-0.87, -1.98, 3.53], "As73": [-0.37, -3.0, -2.91], "As96": [-3.48, 2.48, 0.18], "Ga100": [0.82, 4.1, 0.94], "As90": [2.61, -3.61, -0.24], "In85": [3.93, -1.66, -1.47], "As78": [-3.58, -0.19, -3.01], "Al143": [-1.21, 3.38, 3.07], "In83": [-2.22, 4.08, -1.47], "As94": [-3.59, -3.37, 0.01], "Al202": [-1.61, 0.61, 4.63], "O184": [-2.1, 2.15, 4.04], "Ga88": [-4.88, 1.3, -1.49], "O113": [1.99, -4.07, 3.09], "Ga104": [-5.08, 4.15, 0.94], "Al207": [-3.03, 3.51, 4.86]}}, {"charge": "0", "net_spin_moment_mu_B": 1, "atoms": [{"atom": "F263", "bonds_angstrom": {"Ga98": 1.966, "In99": 2.072}, "bond_angles_degrees": [133.2], "iao_charge": -0.51}, {"atom": "F264", "bonds_angstrom": {"Ga84": 1.943, "In99": 2.138}, "bond_angles_degrees": [127.2], "iao_charge": -0.5}, {"atom": "Ga84", "bonds_angstrom": {"F264": 1.943, "As75": 2.432, "As74": 2.458, "As92": 2.462}, "bond_angles_degrees": [93.1, 96.9, 111.9, 116.6, 117.1, 118.5], "iao_charge": 0.4, "iao_charge_in_the_clean_stack": 0.11}, {"atom": "Ga98", "bonds_angstrom": {"O110": 1.849, "O107": 1.864, "F263": 1.966, "As90": 2.334}, "bond_angles_degrees": [87.5, 91.5, 106.2, 108.8, 115.6, 132.7], "iao_charge": 0.9, "iao_charge_in_the_clean_stack": 0.67}, {"atom": "In81", "bonds_angstrom": {"As78": 2.672, "As94": 2.678, "As73": 2.718}, "bond_angles_degrees": [102.5, 105.5, 108.1], "iao_charge": 0.19, "iao_charge_in_the_clean_stack": 0.25}, {"atom": "In99", "bonds_angstrom": {"O105": 2.068, "F263": 2.072, "O111": 2.112, "F264": 2.138, "O137": 2.164}, "iao_charge": 1.36, "iao_charge_in_the_clean_stack": 0.95}, {"atom": "As96", "bonds_angstrom": {"Ga104": 2.443, "Ga88": 2.479, "In83": 2.62}, "bond_angles_degrees": [95.4, 98.4, 100.1], "iao_charge": -0.21, "iao_charge_in_the_clean_stack": -0.18}, {"atom": "O184", "bonds_angstrom": {"Al202": 1.71, "Al143": 1.809, "Al207": 1.843}, "bond_angles_degrees": [88.7, 130.6, 132.9], "iao_charge": -0.92, "iao_charge_in_the_clean_stack": -0.9}], "distances_across_the_defect_angstrom": {"Ga84–In99": 3.66, "Ga98–In99": 3.71, "In81–In99": 4.08, "Ga84–In81": 4.38, "Ga98–In81": 4.43, "Ga84–Ga98": 5.24}, "new_bonds_angstrom": {"Ga84–F264": 1.94, "Ga98–F263": 1.97, "In99–O137": 2.16, "In99–F263": 2.07, "In99–F264": 2.14, "Al143–O184": 1.81}, "broken_bonds_angstrom": {"As96–In99": 3.95, "In99–O184": 3.4, "O112–Al143": 2.83}, "largest_move_of_a_host_atom_angstrom": {"within 5 Å": 1.45, "beyond": 0.3}, "hirshfeld_spins": {"In81": 0.41, "As94": 0.1, "As78": 0.07}, "hyperfine_couplings_MHz": [{"atom": "In81", "isotope": "In-115", "isotropic": 4070.7, "principal_values": [3959.6, 3966.1, 4286.5]}, {"atom": "F264", "isotope": "F-19", "isotropic": 304.6, "principal_values": [266.2, 272.7, 375.0]}, {"atom": "In99", "isotope": "In-115", "isotropic": 337.6, "principal_values": [333.0, 333.3, 346.3]}, {"atom": "As94", "isotope": "As-75", "isotropic": 130.4, "principal_values": [94.5, 97.5, 199.1]}], "localised_orbitals": [{"eV": 0.47, "spin": "up", "filling": 1.0, "share_on_the_near_atoms": 0.48, "largest_shares": {"In81": 0.33, "As94": 0.1, "As78": 0.07, "As73": 0.07}}, {"eV": 1.43, "spin": "down", "filling": 0.0, "share_on_the_near_atoms": 0.42, "largest_shares": {"In81": 0.24, "As94": 0.07, "As78": 0.05, "F264": 0.05}}], "included_correction_for_periodic_images_eV": -0.02}, {"charge": "−1", "net_spin_moment_mu_B": 0, "atoms": [{"atom": "F263", "bonds_angstrom": {"Ga84": 1.849, "In99": 2.337}, "bond_angles_degrees": [139.5], "iao_charge": -0.52}, {"atom": "F264", "bonds_angstrom": {"Ga98": 1.855, "In99": 2.275}, "bond_angles_degrees": [131.6], "iao_charge": -0.51}, {"atom": "Ga84", "bonds_angstrom": {"F263": 1.849, "As74": 2.437, "As92": 2.444, "As75": 2.45}, "bond_angles_degrees": [87.1, 106.5, 110.8, 112.3, 115.9, 120.3], "iao_charge": 0.43, "iao_charge_in_the_clean_stack": 0.11}, {"atom": "Ga98", "bonds_angstrom": {"O110": 1.847, "F264": 1.855, "O107": 1.879, "As90": 2.348}, "bond_angles_degrees": [95.8, 98.7, 103.2, 112.8, 115.9, 126.6], "iao_charge": 0.92, "iao_charge_in_the_clean_stack": 0.67}, {"atom": "In81", "bonds_angstrom": {"As94": 2.661, "As78": 2.684, "As73": 2.861, "In99": 2.953}, "bond_angles_degrees": [94.6, 98.0, 109.7, 112.6, 112.7, 127.0], "iao_charge": 0.23, "iao_charge_in_the_clean_stack": 0.25}, {"atom": "In99", "bonds_angstrom": {"O111": 2.244, "O105": 2.245, "F264": 2.275, "F263": 2.337, "In81": 2.953}, "iao_charge": 0.89, "iao_charge_in_the_clean_stack": 0.95}, {"atom": "As96", "bonds_angstrom": {"Ga104": 2.447, "Ga88": 2.476, "In83": 2.631}, "bond_angles_degrees": [97.8, 100.2, 101.5], "iao_charge": -0.19, "iao_charge_in_the_clean_stack": -0.18}, {"atom": "O184", "bonds_angstrom": {"Al202": 1.709, "Al143": 1.795, "Al207": 1.821}, "bond_angles_degrees": [90.5, 125.1, 135.3], "iao_charge": -0.92, "iao_charge_in_the_clean_stack": -0.9}], "distances_across_the_defect_angstrom": {"In81–In99": 2.95, "Ga98–In99": 3.77, "Ga84–In99": 3.93, "Ga98–In81": 4.17, "Ga84–In81": 4.47, "Ga84–Ga98": 5.02}, "new_bonds_angstrom": {"In81–In99": 2.95, "Ga84–F263": 1.85, "Ga98–F264": 1.86, "In99–F263": 2.34, "In99–F264": 2.28, "Al143–O184": 1.79}, "broken_bonds_angstrom": {"As96–In99": 3.2, "In99–O184": 3.53, "O112–Al143": 2.91}, "largest_move_of_a_host_atom_angstrom": {"within 5 Å": 1.1, "beyond": 0.42}, "included_correction_for_periodic_images_eV": 0.03}], "higher_forms_with_the_passivant": {"charge +1": {"HSE06": [{"eV_higher": 0.08, "net_spin_moment_mu_B": 0, "new_bonds_angstrom": {"In81–F263": 2.15, "Ga84–F264": 1.91, "Ga98–O113": 1.91, "In99–F263": 2.09, "In99–F264": 2.18, "Al143–O184": 1.81}, "broken_bonds_angstrom": {"In99–O184": 3.1, "In101–O113": 2.94, "O112–Al143": 2.86}}], "r²SCAN": [{"eV_higher": 0.09, "net_spin_moment_mu_B": 0, "new_bonds_angstrom": {"In81–F263": 2.15, "Ga84–F264": 1.91, "Ga98–O113": 1.92, "In99–F263": 2.09, "In99–F264": 2.18, "Al143–O184": 1.82}, "broken_bonds_angstrom": {"In99–O184": 3.1, "In101–O113": 2.89, "O112–Al143": 2.78}}, {"eV_higher": 0.21, "net_spin_moment_mu_B": 0, "new_bonds_angstrom": {"Ga84–F264": 1.96, "Ga98–F263": 1.99, "In99–O137": 2.14, "In99–F263": 2.07, "In99–F264": 2.15, "Al143–O184": 1.81}, "broken_bonds_angstrom": {"As96–In99": 3.99, "In99–O184": 3.42, "O112–Al143": 2.8}}, {"eV_higher": 0.28, "net_spin_moment_mu_B": 0, "new_bonds_angstrom": {"In81–F264": 2.22, "Ga98–F263": 1.97, "In99–O137": 2.2, "In99–F263": 2.09, "In99–F264": 2.12, "Al143–O184": 1.81}, "broken_bonds_angstrom": {"As96–In99": 3.92, "In99–O184": 3.36, "O112–Al143": 2.81}}, {"eV_higher": 0.72, "net_spin_moment_mu_B": 0, "new_bonds_angstrom": {"In81–F264": 2.17, "Ga84–F263": 2.16, "Ga98–F263": 1.95, "In99–F264": 2.21}}, {"eV_higher": 0.8, "net_spin_moment_mu_B": 0, "new_bonds_angstrom": {"Ga84–F264": 2.07, "Ga98–O113": 1.91, "In99–O137": 2.09, "In99–F264": 2.08, "In103–F263": 2.22, "Al143–O184": 1.97, "Al248–F263": 1.84}, "broken_bonds_angstrom": {"As96–In99": 3.77, "In99–O184": 3.08, "In101–O113": 2.94}}]}, "charge 0": {"r²SCAN": [{"eV_higher": 0.09, "net_spin_moment_mu_B": 1, "new_bonds_angstrom": {"In81–F263": 2.41, "In81–F264": 2.12, "Ga84–F263": 1.88, "Ga98–O113": 1.92, "In99–O137": 2.31, "In99–F264": 2.22, "Al143–O184": 1.79}, "broken_bonds_angstrom": {"As96–In99": 3.94, "In99–O184": 3.61, "In101–O113": 2.9, "O112–Al143": 3.11}}, {"eV_higher": 0.16, "net_spin_moment_mu_B": 1, "new_bonds_angstrom": {"Ga84–F263": 1.9, "Ga98–F264": 1.88, "In99–F263": 2.28, "In99–F264": 2.23, "Al143–O184": 1.81}, "broken_bonds_angstrom": {"In99–O184": 3.37, "O112–Al143": 2.78}}, {"eV_higher": 0.56, "net_spin_moment_mu_B": 1, "new_bonds_angstrom": {"In81–F264": 2.16, "Ga98–F263": 1.83, "In99–F264": 2.17}}]}, "charge −1": {"HSE06": [{"eV_higher": 0.05, "net_spin_moment_mu_B": 0, "new_bonds_angstrom": {"In81–In99": 2.99, "Ga84–F264": 1.86, "Ga98–O113": 1.9, "In99–F264": 2.31, "In103–F263": 2.19, "Al143–O184": 1.8, "Al248–F263": 1.81}, "broken_bonds_angstrom": {"In99–O184": 3.42, "In101–O113": 3.01, "O112–Al143": 2.97}}], "r²SCAN": [{"eV_higher": 0.09, "net_spin_moment_mu_B": 0, "new_bonds_angstrom": {"In81–In99": 2.98, "Ga84–F264": 1.87, "Ga98–O113": 1.91, "In99–F264": 2.29, "In103–F263": 2.2, "Al143–O184": 1.8, "Al248–F263": 1.82}, "broken_bonds_angstrom": {"In99–O184": 3.41, "In101–O113": 2.98, "O112–Al143": 2.93}}, {"eV_higher": 0.13, "net_spin_moment_mu_B": 0, "new_bonds_angstrom": {"In81–F264": 2.11, "Ga84–In99": 2.75, "Ga98–F263": 1.89, "In99–O137": 2.46, "In99–F263": 2.18, "In99–F264": 2.18, "Al143–O184": 1.8}, "broken_bonds_angstrom": {"As96–In99": 3.75, "In99–O184": 3.68, "O112–Al143": 2.86}}]}}, "charges_tried_and_not_held_with_the_passivant": {"r²SCAN": {"−2": "the charge or a change of bonds went elsewhere in the stack"}}, "run_times": ["r²SCAN relaxation in our DFT code, 129 runs (261 to 263 atoms): 170 to 4,841 s each on 16 vCPUs (AMD EPYC, AMD EPYC 9755, AMD EPYC 9R45, Intel Xeon, Intel Xeon 6975P-C).", "search of the defect's forms with the learned potential PET-MAD, 6 runs (261 to 263 atoms): 268 to 461 s each on 16 vCPUs (AMD EPYC, Intel Xeon).", "r²SCAN single point with a search for lower states in our DFT code, 7 runs (262 to 263 atoms): 114 to 438 s each on 32 vCPUs (AMD EPYC, AMD EPYC 9755, Intel Xeon).", "r²SCAN rough single points on the proposed forms in our DFT code, 12 runs (261 to 263 atoms): 156 to 401 s each on 16 vCPUs (AMD EPYC, Intel Xeon, Intel Xeon 6975P-C).", "relaxations with a learned potential, and not DFT, 25 runs (261 to 263 atoms): 6 to 20 s each on one shared H100.", "r²SCAN single point with a search for lower states in our DFT code, 10 runs (261 atoms): 15 to 19 s each on one H100.", "HSE06 relaxation in our DFT code, 22 runs (261 to 263 atoms): 275 to 1,448 s each on 32 vCPUs (AMD EPYC, AMD EPYC 9755, Intel Xeon).", "HSE06 single point with a search for lower states in our DFT code (262 atoms): 55 s on one H200.", "HSE06 single point with a search for lower states in our DFT code, 14 runs (261 to 263 atoms): 55 to 77 s each on one H100.", "r²SCAN relaxation in our DFT code, 5 runs (261 to 262 atoms): 15 to 24 s each on one H100.", "HSE06 relaxation in our DFT code, 4 runs (261 to 263 atoms): 31 to 82 s each on one H100.", "HISS single point with a search for lower states in our DFT code, 11 runs (261 to 263 atoms): 69 to 81 s each on one H100.", "TASK single point with a search for lower states in our DFT code, 6 runs (261 atoms): 16 to 22 s each on one H100.", "TASK single point with a search for lower states in our DFT code, 5 runs (261 to 263 atoms): 143 to 534 s each on 32 vCPUs (AMD EPYC, Intel Xeon).", "HSE06 single point with a search for lower states in our DFT code, 2 runs (263 atoms): 1,839 to 1,918 s each on 60 vCPUs (Intel Xeon)."]}